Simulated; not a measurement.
{"formula": "Cr2Rh3Ir4", "space_group": "C2/m", "property": "magnetic moments under pressure", "method": {"name": "r²SCAN, from cells of slightly less and more volume with the shape and atoms relaxed, at 0 K", "program": "dft", "known_error": "In our tests of r²SCAN on three strongly magnetic metals, the net moment's fall with pressure was within 12% of the measured one in two of them, but three times too small in YFe₂, and in 29 crystals whose d ln m/d ln V was 1 or more, another meta-GGA found no magnetic order in half, and typically differed by a factor of two in the rest."}, "notes": ["The values leave out spin–orbit coupling.", "The remaining notes are on the crystal's structure and ground state.", "r²SCAN puts the magnetic metals Cr, Fe and Co too low in energy beside many of their compounds, so one that has been made can seem unstable, most of all where that element is among its competing phases.", "r²SCAN can give a metal moments that are too large, or that the real one lacks, and can choose the wrong order."], "values": {"log_moment_slope_with_log_volume": 1.8, "hydrostatic_bulk_modulus_GPa": 279}, "structure": {"cell": {"a": 8.493, "b": 3.81, "c": 8.065, "beta": 108.51}, "sites": [["Cr", "4i", 0.3349, 0, 0.7812], ["Rh", "2a", 0, 0, 0], ["Rh", "4i", 0.3314, 0, 0.4454], ["Ir", "4i", 0.0029, 0, 0.6669], ["Ir", "4i", 0.3357, 0, 0.1111]], "relaxed_in": "r²SCAN", "starting_structure": "a calculated one from the Alexandria database"}, "ground_state": {"method": "r²SCAN", "program": "dft", "energy_above_hull_meV_per_atom": 50, "magnetic_order": "antiferromagnetic"}, "notes_on_the_results": {"notes": ["With 2% less and more volume (steps of 0.02 in ln V), and the shape and atoms relaxed, in the same magnetic order, the pressure changes by +5.86 and −5.29 GPa, which is a bulk modulus of 279 GPa. Each 1% of volume changes a by 0.36%, b by 0.32% and c by 0.34%, and the angles too.", "The integral of the spin density's size, which is 0.77 μB per atom, changes by −3.65% when squeezed and by +3.53% when stretched, so d ln m/d ln V is 1.80."]}, "run_times": {"this_property": ["r²SCAN relaxation in a fixed cell, 7 runs (18 atoms, 350 k-points, spin-polarised): from 61 s to 88 s (both of those: 3 steps) on 16 vCPUs (Intel Xeon), summing to 9.0 min."]}}